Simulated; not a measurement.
{"fragment": "SiH3I", "formula": "SiH3I", "face": "ScSi(010)", "about": "Part of a network of reactions for the thermal atomic layer deposition of ScSi on itself. The slab was cut from the crystal at rev-vdW-DF2's lattice (a = 3.975, b = 9.870, c = 3.658 Å), and is 7.6 Å thick, with its lowest 50% of atoms held and Sc and Si outermost. In rev-vdW-DF2 it had the lowest surface energy of 26 endings of 9 low-index faces that aren't polar, each in its smallest cell, at chemical potentials midway between those of the film's equilibria with its two neighbouring solids. In rev-vdW-DF2's tests of this slab with Cl, CO and an adatom, a finer k-mesh than the energies' moved an energy of adsorption by up to 0.01 eV (0.6%), a wider cell (where the site was the same) by 0.007 eV (0.3%), and more held layers by 0.02 eV (1.1%), where the percentages are of those energies' mean size. Its low work function can bring the program's warning of density in the vacuum, but 7.5 Å more vacuum moved the energies of HN(CH₃)₂, CH₃ and Br by at most 0.001 eV (0.1% of their binding).", "method": "Plane-wave PAW DFT. rev-vdW-DF2 made the structures and vibrations, from starts that learned potentials proposed, and r²SCAN+rVV10, optB88-vdW and RPBE are single points on those structures. optB88-vdW is close kin to rev-vdW-DF2, so their agreement shows little, and RPBE has no dispersion, so it binds large fragments too weakly. A star marks what is adsorbed. Each fragment is alone in its cell on a clean face, where a film that grows is crowded and rough. Energies are electronic, with no zero-point energy unless they say so. The slab is Sc32Si32, with its lowest 32 atoms held, in a cell of 1.16 nm² by 25 Å, with a dipole correction. Its k-mesh is 2×2 shifted for structures and 3×3 for energies, which are extrapolated from a Gaussian smearing of 0.2 eV. Each energy had a search for lower electronic states. rev-vdW-DF2's also tested for a magnet, and the other methods have spin only where it found one. Free molecules and solids were relaxed in rev-vdW-DF2 too, in cells and meshes of their own, and each method has one cutoff for them and the slab. Atoms count as bonded within 1.22 times the sum of their covalent radii plus 0.1 Å, and hollows of different stacking aren't told apart. Wavenumbers are with the slab held still, so by the reduced mass the stretch of a bond to one of its atoms is too low, by up to about half where that atom is much the lighter.", "search": "The learned potential PET-MAD relaxed 40 starts, which were made by bringing the free molecule down onto the face, so a form that lies behind a barrier isn't among them. It then tried 16 changes to the lowest. Another learned potential relaxed 96 more starts. DFT relaxed 6 of the proposed structures.", "known_errors": ["Against 9 binding energies of H, O and small molecules on Ru, Rh and Ir, derived from measurements, the mean absolute error was 0.33 eV (29% of the mean size) in rev-vdW-DF2, 0.49 (43%) in r²SCAN+rVV10, 0.33 (29%) in optB88-vdW and 0.29 (25%) in RPBE. In rev-vdW-DF2, all of them were too strong. RPBE's error is mostly that of NH₃ and two alkanes, which it binds too weakly or not at all. In rev-vdW-DF2, 7 differences between them of over 0.2 eV (0.61 on average) were 25% off, and 100% had the right sign. So rev-vdW-DF2 missed our pass mark (0.2 eV and 25%, with differences under 50% off and 85% right in sign). Trends between faces are barely tested. No measured case had a halogen, a precursor or a large ligand, or was on Mo or a compound.", "A random 75 early fragments were searched again, about three times as hard and from another seed. In rev-vdW-DF2 that found a state over 0.1 eV lower (3% of a mean formation energy) in 6 of them, by at most 0.8 eV. The larger ones among them had had about 50 to 65 starts on PET-MAD, where later ones have 112."], "first_starts_that_became_something_else_on_PET-MAD": {"SiH3* + I*": 28, "SiH2* + H* + I*": 2}, "adsorption_energy_eV": {"reaction": "SiH3I(g) → SiH3I*", "rev-vdW-DF2": -1.88, "r²SCAN+rVV10": -1.92, "optB88-vdW": -1.91, "RPBE": -1.01, "range": "0.91 eV, 54% of their mean size (0.04 eV without RPBE)", "signs": "agree"}, "formation_energy_eV": {"reaction": "SiH4(g) + HI(g) → SiH3I* + H2(g)", "rev-vdW-DF2": -2.53, "r²SCAN+rVV10": -2.62, "optB88-vdW": -2.58, "RPBE": -1.62, "range": "1.00 eV, 43% of their mean size (0.09 eV without RPBE)", "signs": "agree"}, "desorption": {"about": "Whole, by detailed balance with an ideal gas, assuming that every collision sticks with no barrier, on 15 sites a nm². It may react sooner. The adsorbate's atoms vibrate harmonically on a rigid slab, with imaginary modes and those under 50 cm⁻¹ raised to that, which understates the entropy of what is loosely bound.", "°C": [200, 300, 400], "rev-vdW-DF2_zero_point_change_on_adsorbing_eV": -0.05, "free_energy_of_adsorption_at_10_Pa_eV": {"rev-vdW-DF2": [-0.7, -0.46, -0.21], "r²SCAN+rVV10": [-0.75, -0.5, -0.26], "optB88-vdW": [-0.74, -0.49, -0.25], "RPBE": [0.16, 0.41, 0.65]}, "log10_rate_constant_per_s": {"rev-vdW-DF2": [-3.7, -0.2, 2.1], "r²SCAN+rVV10": [-4.2, -0.7, 1.8], "optB88-vdW": [-4.1, -0.6, 1.9], "RPBE": [5.5, 7.4, 8.6], "range": [9.7, 8.1, 6.8], "range_without_RPBE": [0.5, 0.5, 0.3]}}, "in_rev-vdW-DF2": {"bonded": "Si to 2 Sc and 1 Si; H to 1 Sc (×2); I to 2 Sc", "bonds_to_the_slab_Å": {"Si1–Sc(s)": [2.74, 2.74], "Si1–Si(s)": [2.88], "H2–Sc(s)": [1.98], "H3–Sc(s)": [1.98], "I5–Sc(s)": [3.23, 3.24]}, "own_bonds_Å": {"Si1–H2": 1.67, "Si1–H3": 1.67, "Si1–H4": 1.51, "Si1–I5": 2.82}, "bader_charge_e": -1.17, "bader_charges_e": {"Si1": 1.39, "H2": -0.66, "H3": -0.66, "H4": -0.65, "I5": -0.59}, "work_function_eV": {"clean": 2.93, "with_it": 3.72}, "d_band_centre_of_the_bonded_atoms_when_clean_eV": 1.38, "largest_move_of_a_slab_atom_Å": 0.16, "wavenumbers_cm-1": "23 34 74 124 164 233 341 476 546 769 1196 1200 1280 1328 2059", "poses_and_their_eV_above_it_on_the_structures_mesh": [["Si to 2 Sc and 1 Si; H to 1 Sc (×2); I to 2 Sc", 0.0], ["I to 2 Sc", 1.24]], "structure_Å": "Si1 0.00 0.00 1.96; H2 1.32 -1.02 1.93; H3 -1.13 1.23 1.93; H4 -0.36 -0.39 3.37; I5 1.84 2.00 2.69; Si(s) 0.94 1.02 -0.57; Sc(s) -1.72 0.97 0.06; Sc(s) 1.11 -1.64 0.06; Sc(s) 0.75 3.64 0.12; Sc(s) 3.56 1.05 0.12"}, "doubts": ["Some of these results are doubtful; see the notes after them."], "notes_on_the_results": {"doubts": ["It has a pose 0.40 eV lower in rev-vdW-DF2 that counts as broken, though its Si–I distance is only 3.20 Å, so its energy depends on where a bond is taken to end.", "In DFT 4 of its 6 starts didn't stay whole, and the lowest of those became SiH3* + I*, so this minimum may be a high and short-lived one, whose energy is no guide to how strongly the face binds it."]}, "run_times": ["a search for a fragment's poses with the learned potential PET-MAD (69 atoms): 177 s on 16 vCPUs (AMD EPYC).", "relaxations with a learned potential, and not DFT (69 atoms): 18 s on one shared H100.", "rev-vdW-DF2 relaxation of a slab, 7 runs (64 to 69 atoms): 48 to 287 s each on 16 vCPUs (AMD EPYC, Intel Xeon).", "rev-vdW-DF2 single point on a slab, with a search for lower electronic states, 3 runs (64 to 69 atoms): 26 to 429 s each on 16 vCPUs (AMD EPYC, Intel Xeon).", "r²SCAN+rVV10 single point on a slab, with a search for lower electronic states, 2 runs (64 to 69 atoms): 99 to 107 s each on 16 vCPUs (AMD EPYC).", "optB88-vdW single point on a slab, with a search for lower electronic states, 2 runs (64 to 69 atoms): 34 to 45 s each on 16 vCPUs (AMD EPYC).", "RPBE single point on a slab, with a search for lower electronic states, 2 runs (64 to 69 atoms): 33 to 48 s each on 16 vCPUs (AMD EPYC, Intel Xeon).", "rev-vdW-DF2 force constants of an adsorbate by finite differences in the DFT code (69 atoms): 404 s on 16 vCPUs (AMD EPYC)."]}